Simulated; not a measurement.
{"series": "Wet etching by HF, with 3 further water molecules: MO₂(OH)–OMO₂OH", "what_changes": "the element M", "about": "These values are gathered from the members' own records, and the series may have further members that aren't given here. A pair of members is compared in the methods that have both. The methods disagree on it if two put it in opposite orders, each by more than any stated margin, and it's otherwise too close to tell if one is within that margin. Signs are counted likewise. A percentage is null where the mean size is within the margin. Agreement between methods doesn't show that they're right.", "quantities": [{"quantity": "the free-energy barrier at 25 °C, in kJ/mol, as the largest rise from the separate reactants, their complex or an intermediate", "methods_and_checks": ["Each cluster is a free molecule, whose name gives the bond that breaks after a dash, or as atoms 1 and 2 of its SMILES, and one step's rate isn't a film's etch rate. The functionals' values are def2-TZVPD single points by PySCF 2.15.1, in SMD water unless another continuum is named, on B3LYP-D4's structures, which a learned potential proposed, and with B3LYP-D4's vibrations. Any CCSD(T) is Psi4 1.11's DLPNO, with MP2's correction to the basis limit and ωB97M-V's solvation. The separate reactants are the cluster alone, and the etchant with its waters, each at 1 mol/L but for water, which is pure. Every method's barrier is along the path whose top is the lowest found by ωB97M-V, though it may start from a minimum beside that path, and every method's highest free energy is on that same path, which needn't be the lowest by the other methods. These calculations missed their check against measurements. ωB97M-V's barriers are 13 kJ/mol (17%) off on average for molecules in water, and order 49 of 53 clearly different pairs rightly, but its differences are about as far off as the measured ones are large. Against films' etch rates it's 27 kJ/mol (30%) off for Si, Ge and their compounds, and 44 (54%) too low for metals' oxides. It orders only 24 of 35 clear pairs of films rightly, and wrongly makes nitride faster than silica in dilute HF, and Ge slower than Si in H₂O₂.", "A metal starts with at most four neighbours here, fewer than it has in many solids, and so may react far more easily than its film. Its levels include its uptake of water, which is taken to be fast, so they aren't like for like with a nonmetal's. It can take up only the case's own few waters, which it shares with any second metal, so it may still have too few."], "members": [{"member": "MoO₂(OH)–OMoO₂OH", "note": "Binding first.", "ωB97M-V": 37.8, "PBE0-D3(BJ)": 38.8, "r²SCAN-D4": 28.7, "LC-ωPBE-D3(BJ)": 38.2, "CCSD(T)": 46.1, "ωB97M-V in C-PCM": 44.0}, {"member": "WO₂(OH)–OWO₂OH", "note": "Binding first.", "ωB97M-V": 56.7, "PBE0-D3(BJ)": 44.2, "r²SCAN-D4": 45.3, "LC-ωPBE-D3(BJ)": 51.8, "CCSD(T)": 63.6, "ωB97M-V in C-PCM": 73.4}], "agreement": {"margin": 4.0, "all methods": {"on_each_member's_sign": {"agree": 2, "disagree": 0}, "on_each_pair's_order": {"agree": 1, "disagree": 0}}, "PBE0-D3(BJ) against ωB97M-V": {"on_each_member's_sign": {"agree": 2, "disagree": 0}, "on_each_pair's_order": {"agree": 1, "disagree": 0}, "mean_difference": -5.75, "mean_absolute_difference_as_percent_of_the_mean_size": 14.3, "mean_absolute_difference_in_changes_between_members_as_percent_of_their_mean_size": 71.4}, "r²SCAN-D4 against ωB97M-V": {"on_each_member's_sign": {"agree": 2, "disagree": 0}, "on_each_pair's_order": {"agree": 1, "disagree": 0}, "mean_difference": -10.3, "mean_absolute_difference_as_percent_of_the_mean_size": 21.7, "mean_absolute_difference_in_changes_between_members_as_percent_of_their_mean_size": 12.2}, "LC-ωPBE-D3(BJ) against ωB97M-V": {"on_each_member's_sign": {"agree": 2, "disagree": 0}, "on_each_pair's_order": {"agree": 1, "disagree": 0}, "mean_difference": -2.25, "mean_absolute_difference_as_percent_of_the_mean_size": 5.6, "mean_absolute_difference_in_changes_between_members_as_percent_of_their_mean_size": 28.0}, "CCSD(T) against ωB97M-V": {"on_each_member's_sign": {"agree": 2, "disagree": 0}, "on_each_pair's_order": {"agree": 1, "disagree": 0}, "mean_difference": 7.6, "mean_absolute_difference_as_percent_of_the_mean_size": 16.1, "mean_absolute_difference_in_changes_between_members_as_percent_of_their_mean_size": 7.4}, "ωB97M-V in C-PCM against ωB97M-V": {"on_each_member's_sign": {"agree": 2, "disagree": 0}, "on_each_pair's_order": {"agree": 1, "disagree": 0}, "mean_difference": 11.5, "mean_absolute_difference_as_percent_of_the_mean_size": 24.2, "mean_absolute_difference_in_changes_between_members_as_percent_of_their_mean_size": 55.6}}}, {"quantity": "the path's highest free energy above the separate reactants at 25 °C, in kJ/mol", "methods_and_checks": ["Each cluster is a free molecule, whose name gives the bond that breaks after a dash, or as atoms 1 and 2 of its SMILES, and one step's rate isn't a film's etch rate. The functionals' values are def2-TZVPD single points by PySCF 2.15.1, in SMD water unless another continuum is named, on B3LYP-D4's structures, which a learned potential proposed, and with B3LYP-D4's vibrations. Any CCSD(T) is Psi4 1.11's DLPNO, with MP2's correction to the basis limit and ωB97M-V's solvation. The separate reactants are the cluster alone, and the etchant with its waters, each at 1 mol/L but for water, which is pure. Every method's barrier is along the path whose top is the lowest found by ωB97M-V, though it may start from a minimum beside that path, and every method's highest free energy is on that same path, which needn't be the lowest by the other methods. These calculations missed their check against measurements. ωB97M-V's barriers are 13 kJ/mol (17%) off on average for molecules in water, and order 49 of 53 clearly different pairs rightly, but its differences are about as far off as the measured ones are large. Against films' etch rates it's 27 kJ/mol (30%) off for Si, Ge and their compounds, and 44 (54%) too low for metals' oxides. It orders only 24 of 35 clear pairs of films rightly, and wrongly makes nitride faster than silica in dilute HF, and Ge slower than Si in H₂O₂.", "A metal starts with at most four neighbours here, fewer than it has in many solids, and so may react far more easily than its film. Its levels include its uptake of water, which is taken to be fast, so they aren't like for like with a nonmetal's. It can take up only the case's own few waters, which it shares with any second metal, so it may still have too few."], "members": [{"member": "MoO₂(OH)–OMoO₂OH", "ωB97M-V": 29.1, "PBE0-D3(BJ)": 38.3, "r²SCAN-D4": 19.5, "LC-ωPBE-D3(BJ)": 33.0, "CCSD(T)": 34.3, "ωB97M-V in C-PCM": 19.0}, {"member": "WO₂(OH)–OWO₂OH", "ωB97M-V": -6.9, "PBE0-D3(BJ)": 3.2, "r²SCAN-D4": -19.2, "LC-ωPBE-D3(BJ)": -11.2, "CCSD(T)": 2.2, "ωB97M-V in C-PCM": -24.6}], "agreement": {"margin": 4.0, "all methods": {"on_each_member's_sign": {"agree": 1, "disagree": 0, "too_close_to_tell": 1}, "on_each_pair's_order": {"agree": 1, "disagree": 0}}, "PBE0-D3(BJ) against ωB97M-V": {"on_each_member's_sign": {"agree": 1, "disagree": 0, "too_close_to_tell": 1}, "on_each_pair's_order": {"agree": 1, "disagree": 0}, "mean_difference": 9.65, "mean_absolute_difference_as_percent_of_the_mean_size": 53.6, "mean_absolute_difference_in_changes_between_members_as_percent_of_their_mean_size": 2.5}, "r²SCAN-D4 against ωB97M-V": {"on_each_member's_sign": {"agree": 2, "disagree": 0}, "on_each_pair's_order": {"agree": 1, "disagree": 0}, "mean_difference": -10.9, "mean_absolute_difference_as_percent_of_the_mean_size": 60.8, "mean_absolute_difference_in_changes_between_members_as_percent_of_their_mean_size": 7.5}, "LC-ωPBE-D3(BJ) against ωB97M-V": {"on_each_member's_sign": {"agree": 2, "disagree": 0}, "on_each_pair's_order": {"agree": 1, "disagree": 0}, "mean_difference": -0.2, "mean_absolute_difference_as_percent_of_the_mean_size": 22.8, "mean_absolute_difference_in_changes_between_members_as_percent_of_their_mean_size": 22.8}, "CCSD(T) against ωB97M-V": {"on_each_member's_sign": {"agree": 1, "disagree": 0, "too_close_to_tell": 1}, "on_each_pair's_order": {"agree": 1, "disagree": 0}, "mean_difference": 7.15, "mean_absolute_difference_as_percent_of_the_mean_size": 39.7, "mean_absolute_difference_in_changes_between_members_as_percent_of_their_mean_size": 10.8}, "ωB97M-V in C-PCM against ωB97M-V": {"on_each_member's_sign": {"agree": 2, "disagree": 0}, "on_each_pair's_order": {"agree": 1, "disagree": 0}, "mean_difference": -13.9, "mean_absolute_difference_as_percent_of_the_mean_size": 77.2, "mean_absolute_difference_in_changes_between_members_as_percent_of_their_mean_size": 21.1}}}, {"quantity": "the free energy of the whole reaction with the neutral reagent, between separate molecules with no explicit water at 25 °C, in kJ/mol", "methods_and_checks": ["Each cluster is a free molecule, whose name gives the bond that breaks after a dash, or as atoms 1 and 2 of its SMILES, and one step's rate isn't a film's etch rate. The functionals' values are def2-TZVPD single points by PySCF 2.15.1, in SMD water unless another continuum is named, on B3LYP-D4's structures, which a learned potential proposed, and with B3LYP-D4's vibrations. Any CCSD(T) is Psi4 1.11's DLPNO, with MP2's correction to the basis limit and ωB97M-V's solvation. The separate reactants are the cluster alone, and the etchant with its waters, each at 1 mol/L but for water, which is pure.", "Against eight measured equilibria, ωB97M-V's net reactions are 28 kJ/mol (109%) too favourable for the four in which HF replaces a borate's OH, and 6 (47%) off on average for the rest.", "Against the NBS tables (Wagman et al., J. Phys. Chem. Ref. Data 11, Suppl. 2, 1982), ωB97M-V in SMD hydrates a lone HF 14 kJ/mol (43%) too weakly, and a water 4 kJ/mol (16%) too strongly, which by itself makes the side with HF too high."], "members": [{"member": "MoO₂(OH)–OMoO₂OH", "ωB97M-V": -15.1, "PBE0-D3(BJ)": -8.4, "r²SCAN-D4": -15.9, "LC-ωPBE-D3(BJ)": -12.6, "CCSD(T)": 0.5, "ωB97M-V in C-PCM": -13.3}, {"member": "WO₂(OH)–OWO₂OH", "ωB97M-V": -12.1, "PBE0-D3(BJ)": -7.8, "r²SCAN-D4": -14.9, "LC-ωPBE-D3(BJ)": -10.4, "CCSD(T)": 1.3, "ωB97M-V in C-PCM": -11.5}], "agreement": {"margin": 4.0, "all methods": {"on_each_member's_sign": {"agree": 0, "disagree": 0, "too_close_to_tell": 2}, "on_each_pair's_order": {"agree": 0, "disagree": 0, "too_close_to_tell": 1}}, "PBE0-D3(BJ) against ωB97M-V": {"on_each_member's_sign": {"agree": 2, "disagree": 0}, "on_each_pair's_order": {"agree": 0, "disagree": 0, "too_close_to_tell": 1}, "mean_difference": 5.5, "mean_absolute_difference_as_percent_of_the_mean_size": 40.4, "mean_absolute_difference_in_changes_between_members_as_percent_of_their_mean_size": null}, "r²SCAN-D4 against ωB97M-V": {"on_each_member's_sign": {"agree": 2, "disagree": 0}, "on_each_pair's_order": {"agree": 0, "disagree": 0, "too_close_to_tell": 1}, "mean_difference": -1.8, "mean_absolute_difference_as_percent_of_the_mean_size": 13.2, "mean_absolute_difference_in_changes_between_members_as_percent_of_their_mean_size": null}, "LC-ωPBE-D3(BJ) against ωB97M-V": {"on_each_member's_sign": {"agree": 2, "disagree": 0}, "on_each_pair's_order": {"agree": 0, "disagree": 0, "too_close_to_tell": 1}, "mean_difference": 2.1, "mean_absolute_difference_as_percent_of_the_mean_size": 15.4, "mean_absolute_difference_in_changes_between_members_as_percent_of_their_mean_size": null}, "CCSD(T) against ωB97M-V": {"on_each_member's_sign": {"agree": 0, "disagree": 0, "too_close_to_tell": 2}, "on_each_pair's_order": {"agree": 0, "disagree": 0, "too_close_to_tell": 1}, "mean_difference": 14.5, "mean_absolute_difference_as_percent_of_the_mean_size": 106.6, "mean_absolute_difference_in_changes_between_members_as_percent_of_their_mean_size": null}, "ωB97M-V in C-PCM against ωB97M-V": {"on_each_member's_sign": {"agree": 2, "disagree": 0}, "on_each_pair's_order": {"agree": 0, "disagree": 0, "too_close_to_tell": 1}, "mean_difference": 1.2, "mean_absolute_difference_as_percent_of_the_mean_size": 8.8, "mean_absolute_difference_in_changes_between_members_as_percent_of_their_mean_size": null}}}]}